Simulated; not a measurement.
{"material": "PtSeS on GaSe", "family": "stacked monolayers of unlike semiconductors", "design": {"first": "GaSe", "second": "PtSeS"}, "what": "The band offsets of one monolayer on another. The barrier for an electron is the second sheet's conduction edge less the first's, and for a hole the first's valence edge less the second's. Where a sheet's two faces are of different elements, the one named last faces the other sheet. A polar sheet's free structure may be given either way up. No sheet's stability was tested. Structures are Cartesian, in Å.", "method": "Each free sheet is relaxed in r²SCAN+rVV10 within its structure type, after a rough relaxation in PBEsol. Its band edges against the vacuum are HSE06's, with r²SCAN's shift by spin–orbit coupling. A slightly strained common cell, relaxed in r²SCAN+rVV10, adds the dipole that joining makes. It stands for a twisted or incommensurate stack, on which the spacing and binding depend. The sheets' mixing of states and screening of each other are left out, as are excitons, and an alloy is one ordered cell. All is in VASP, without spin polarisation.", "check_against_measurements": {"summary": "No barrier for electrons was scored against a measurement in this family. Five between dichalcogenides of Mo, W or Pt were missed by 0.07 eV on average (Baranowski 2017, Li 2021, Catanzaro 2023, Zhao 2024, Zhang 2025). The one that was found for another sheet, from MoS₂ into BN, is converted from two measurements for holes that disagree (Xing 2020, Huberich 2026), and the calculation is 1.3 eV under their mean. The barrier for holes failed its check, mostly through doubtful measurements that it missed by up to 2.8 eV, as from WSe₂ into SnS₂ (Zribi 2019). It was 0.4 to 0.5 eV too small into BN from three dichalcogenides (Ulstrup 2019, Sushko 2020, Magorrian 2022), and 0.4 too large from MoSe₂ into PbI₂ (Xiao 2020). From WS₂ into GaS it is 0.97 eV, against 0.58 for stoichiometric GaS and 0.92 for a sulphur-poor film (Lu 2021). The least change below is a guess from those misses. No binding energy was checked.", "properties": {"barrier for electrons": {"bar": "unchecked", "least_change_taken_as_resolved": "0.6 eV"}}, "failed": {"barrier for holes": "an error in a change of 1.12 eV, against a bar of 0.35 and 1.07 for predicting no change, mostly through three doubtful measurements among nine"}}, "caution": "Some of these results are doubtful; see the notes after them.", "first": {"name": "GaSe", "formula": "GaSe", "structure_type": "like GaSe, with pairs of bonded cations", "edges_against_the_facing_vacuum_eV": {"r2SCAN": {"valence": -6.069, "conduction": -3.491}, "HSE06": {"valence": -6.356, "conduction": -3.353}, "HSE06_with_spin_orbit_shift": {"valence": -6.333, "conduction": -3.35}}, "edges_in_this_cell's_zone": ["0.28 Å⁻¹ from Γ", "Γ"], "gap_eV": 2.983, "least_direct_gap_eV": 3.05, "vacuum_rise_from_far_to_facing_side_eV": 0.0, "before_relaxing": {"symbols": ["Se", "Ga", "Ga", "Se"], "cell": [[3.7268, 0.0, 0.0], [-1.8634, 3.227503, 0.0], [0.0, 0.0, 18.655148]], "positions": [[0.0, 2.151669, 7.0], [0.0, 0.0, 8.107574], [0.0, 0.0, 10.547574], [0.0, 2.151669, 11.655148]]}, "relaxed": {"symbols": ["Se", "Ga", "Ga", "Se"], "cell": [[3.751026, 0.0, 0.0], [-1.875513, 3.248484, 0.0], [0.0, 0.0, 18.760122]], "positions": [[-0.0, 2.165656, 7.0], [-0.0, 0.0, 8.164081], [-0.0, 0.0, 10.596041], [-0.0, 2.165656, 11.760122]]}}, "second": {"name": "PtSeS", "formula": "PtSeS", "structure_type": "octahedra, like CdI₂", "edges_against_the_facing_vacuum_eV": {"r2SCAN": {"valence": -6.623, "conduction": -4.838}, "HSE06": {"valence": -6.923, "conduction": -4.655}, "HSE06_with_spin_orbit_shift": {"valence": -6.786, "conduction": -4.675}}, "edges_in_this_cell's_zone": ["Γ", "0.45 Å⁻¹ from Γ"], "gap_eV": 2.111, "least_direct_gap_eV": 2.29, "vacuum_rise_from_far_to_facing_side_eV": 0.744, "before_relaxing": {"symbols": ["S", "Pt", "Se"], "cell": [[3.4463, 0.0, 0.0], [-1.72315, 2.984583, 0.0], [0.0, 0.0, 16.970596]], "positions": [[-0.0, 1.989722, 7.0], [0.0, 0.0, 8.359818], [1.72315, 0.994861, 9.970596]]}, "relaxed": {"symbols": ["S", "Pt", "Se"], "cell": [[3.606292, 0.0, 0.0], [-1.803146, 3.12314, 0.0], [0.0, 0.0, 16.576884]], "positions": [[-0.0, 2.082093, 7.0], [-0.0, 0.0, 8.224162], [1.803146, 1.041047, 9.576884]]}}, "alignment": "type II, with electrons in PtSeS and holes in GaSe, 1.81 eV apart", "barriers_from_first_into_second_eV": {"electron": -1.177, "hole": 0.305}, "stack": {"principal_strains": [[0.0003, 0.0003], [-0.0003, -0.0003]], "spacing_A": 3.425, "rigid_binding_meV_per_A2": 13.38, "rise_of_second_sheet_by_the_dipole_eV": 0.148, "before_relaxing": {"symbols": ["Se", "Ga", "Ga", "Se", "Se", "Ga", "Ga", "Se", "Se", "Ga", "Ga", "Se", "Se", "Ga", "Ga", "Se", "Se", "Ga", "Ga", "Se", "Se", "Ga", "Ga", "Se", "Se", "Ga", "Ga", "Se", "Se", "Ga", "Ga", "Se", "Se", "Ga", "Ga", "Se", "Se", "Ga", "Ga", "Se", "Se", "Ga", "Ga", "Se", "Se", "Ga", "Ga", "Se", "S", "Pt", "Se", "S", "Pt", "Se", "S", "Pt", "Se", "S", "Pt", "Se", "S", "Pt", "Se", "S", "Pt", "Se", "S", "Pt", "Se", "S", "Pt", "Se", "S", "Pt", "Se", "S", "Pt", "Se", "S", "Pt", "Se", "S", "Pt", "Se", "S", "Pt", "Se"], "cell": [[12.998304, 0.0, 0.0], [-6.499153, 11.256861, 0.0], [0.0, 0.0, 24.676006]], "positions": [[-1.083193, 9.380717, 7.0], [-3.249577, 9.380717, 8.164081], [-3.249577, 9.380717, 10.596041], [-1.083193, 9.380717, 11.760122], [-1.083192, 5.62843, 7.0], [-3.249576, 5.62843, 8.164081], [-3.249576, 5.62843, 10.596041], [-1.083192, 5.62843, 11.760122], [2.166383, 7.504574, 7.0], [-1e-06, 7.504574, 8.164081], [-1e-06, 7.504574, 10.596041], [2.166383, 7.504574, 11.760122], [5.415959, 9.380717, 7.0], [3.249575, 9.380717, 8.164081], [3.249575, 9.380717, 10.596041], [5.415959, 9.380717, 11.760122], [2.166384, 3.752287, 7.0], [-0.0, 3.752287, 8.164081], [-0.0, 3.752287, 10.596041], [2.166384, 3.752287, 11.760122], [5.415959, 5.62843, 7.0], [3.249575, 5.62843, 8.164081], [3.249575, 5.62843, 10.596041], [5.415959, 5.62843, 11.760122], [-4.332768, 7.504574, 7.0], [6.499151, 7.504574, 8.164081], [6.499151, 7.504574, 10.596041], [-4.332768, 7.504574, 11.760122], [2.166384, 0.0, 7.0], [0.0, 0.0, 8.164081], [0.0, 0.0, 10.596041], [2.166384, 0.0, 11.760122], [5.41596, 1.876143, 7.0], [3.249576, 1.876143, 8.164081], [3.249576, 1.876143, 10.596041], [5.41596, 1.876143, 11.760122], [8.665535, 3.752287, 7.0], [6.499151, 3.752287, 8.164081], [6.499151, 3.752287, 10.596041], [8.665535, 3.752287, 11.760122], [8.665536, 0.0, 7.0], [6.499152, 0.0, 8.164081], [6.499152, 0.0, 10.596041], [8.665536, 0.0, 11.760122], [-1.083192, 1.876143, 7.0], [9.748728, 1.876143, 8.164081], [9.748728, 1.876143, 10.596041], [-1.083192, 1.876143, 11.760122], [9.308826, 1.32455, 15.099122], [10.80863, 2.767737, 16.323284], [8.80889, 3.345012, 17.676006], [6.809152, 3.922287, 15.099122], [8.308956, 5.365474, 16.323284], [6.309216, 5.942749, 17.676006], [5.809282, 0.458638, 15.099122], [7.309086, 1.901825, 16.323284], [5.309347, 2.479099, 17.676006], [4.309478, 6.520024, 15.099122], [5.809282, 7.963211, 16.323284], [3.809542, 8.540486, 17.676006], [3.309609, 3.056375, 15.099122], [4.809412, 4.499562, 16.323284], [2.809673, 5.076837, 17.676006], [-4.189413, 10.849586, 15.099122], [3.809543, 1.035912, 16.323284], [1.809804, 1.613187, 17.676006], [1.809804, 9.117761, 15.099122], [3.309608, 10.560948, 16.323284], [1.309868, 11.138223, 17.676006], [0.809935, 5.654112, 15.099122], [2.309738, 7.097299, 16.323284], [0.309999, 7.674574, 17.676006], [-0.189935, 2.190462, 15.099122], [1.309869, 3.633649, 16.323284], [-0.68987, 4.210924, 17.676006], [5.309347, 9.983674, 15.099122], [0.31, 0.17, 16.323284], [11.308564, 0.747275, 17.676006], [-1.689739, 8.251849, 15.099122], [-0.189935, 9.695036, 16.323284], [-2.189675, 10.272311, 17.676006], [10.308695, 4.7882, 15.099122], [-1.189805, 6.231387, 16.323284], [-3.189544, 6.808661, 17.676006], [7.809021, 7.385937, 15.099122], [-3.689479, 8.829124, 16.323284], [7.309086, 9.406398, 17.676006]]}, "relaxed": {"symbols": ["Se", "Ga", "Ga", "Se", "Se", "Ga", "Ga", "Se", "Se", "Ga", "Ga", "Se", "Se", "Ga", "Ga", "Se", "Se", "Ga", "Ga", "Se", "Se", "Ga", "Ga", "Se", "Se", "Ga", "Ga", "Se", "Se", "Ga", "Ga", "Se", "Se", "Ga", "Ga", "Se", "Se", "Ga", "Ga", "Se", "Se", "Ga", "Ga", "Se", "Se", "Ga", "Ga", "Se", "S", "Pt", "Se", "S", "Pt", "Se", "S", "Pt", "Se", "S", "Pt", "Se", "S", "Pt", "Se", "S", "Pt", "Se", "S", "Pt", "Se", "S", "Pt", "Se", "S", "Pt", "Se", "S", "Pt", "Se", "S", "Pt", "Se", "S", "Pt", "Se", "S", "Pt", "Se"], "cell": [[12.998304, 0.0, 0.0], [-6.499153, 11.256861, 0.0], [0.0, 0.0, 24.766027]], "positions": [[-1.082102, 9.381417, 7.001139], [-3.249202, 9.381082, 8.164026], [-3.247294, 9.380168, 10.597248], [-1.080126, 9.387227, 11.762694], [-1.083669, 5.62891, 7.001282], [-3.249905, 5.627606, 8.165549], [-3.247674, 5.626556, 10.598653], [-1.084563, 5.630023, 11.766892], [2.166717, 7.503485, 7.0015], [-2.5e-05, 7.504795, 8.164665], [0.000616, 7.503828, 10.601776], [2.168406, 7.500982, 11.76676], [5.416254, 9.380658, 7.001184], [3.249379, 9.380782, 8.16441], [3.246878, 9.379426, 10.599436], [5.418613, 9.374259, 11.751366], [2.166241, 3.753325, 7.001166], [-0.000704, 3.75199, 8.164502], [-0.000183, 3.753891, 10.600252], [2.161546, 3.753984, 11.763429], [5.41501, 5.62802, 7.000655], [3.250243, 5.627847, 8.165624], [3.249077, 5.629026, 10.599952], [5.419704, 5.625361, 11.76398], [-4.331751, 7.50398, 7.000959], [6.499806, 7.50352, 8.164159], [6.499467, 7.502201, 10.597439], [-4.325351, 7.505899, 11.755637], [2.16568, 0.000383, 7.001186], [-0.000564, -0.000115, 8.164748], [-0.001459, 0.000577, 10.594585], [2.163742, 0.005125, 11.748445], [5.416418, 1.875652, 7.000103], [3.250163, 1.876737, 8.164326], [3.250642, 1.879183, 10.598079], [5.415229, 1.879944, 11.764623], [8.665965, 3.753065, 7.0], [6.499621, 3.751945, 8.164903], [6.499722, 3.752352, 10.599958], [8.666147, 3.751531, 11.767012], [8.665008, -0.000427, 7.000378], [6.499288, 0.000998, 8.165627], [6.499028, 0.000196, 10.598757], [8.663689, -0.002988, 11.764525], [11.915052, 1.875914, 7.000906], [9.747661, 1.876078, 8.164676], [9.746877, 1.875915, 10.599187], [11.907729, 1.872515, 11.756977], [9.311063, 1.329151, 15.183025], [10.808822, 2.768132, 16.408085], [8.809166, 3.344342, 17.762005], [6.805566, 3.921652, 15.180097], [8.308342, 5.364557, 16.407138], [6.309274, 5.942275, 17.763516], [5.809752, 0.452022, 15.182616], [7.308962, 1.90234, 16.405972], [5.310752, 2.480597, 17.76266], [4.302903, 6.524584, 15.184347], [5.80685, 7.963792, 16.412325], [3.806556, 8.541892, 17.764921], [3.314629, 3.053507, 15.184792], [4.809985, 4.50024, 16.406347], [2.810818, 5.078817, 17.764436], [-4.186907, 10.845288, 15.198671], [3.81154, 1.035205, 16.411048], [1.81217, 1.615282, 17.765587], [1.81052, 9.11946, 15.182488], [3.307855, 10.56295, 16.410144], [1.306691, 11.138982, 17.763529], [0.812403, 5.655301, 15.180689], [2.30923, 7.098382, 16.408858], [0.308362, 7.673398, 17.764441], [-0.182388, 2.191699, 15.191594], [1.311473, 3.634366, 16.409425], [-0.688455, 4.210379, 17.764572], [5.306586, 9.992221, 15.196162], [0.310928, 0.17092, 16.414247], [11.308217, 0.748351, 17.764416], [-1.690102, 8.245559, 15.185651], [-0.190099, 9.69434, 16.407423], [-2.188938, 10.27034, 17.765152], [-2.69014, 4.787618, 15.18199], [-1.189331, 6.229539, 16.407225], [-3.188442, 6.805316, 17.764322], [7.79998, 7.387066, 15.192027], [-3.68946, 8.82744, 16.412612], [7.309012, 9.405429, 17.766027]]}}, "notes_on_the_results": {"warnings": ["One barrier is too near zero for this method to settle the type of alignment."]}, "run_times": ["r²SCAN+rVV10 relaxation of a free sheet in VASP, on 9×9 k-points, 2 runs (3 to 4 atoms): 320 to 334 s each on 16 vCPUs (AMD EPYC, Intel Xeon).", "r²SCAN and HSE06 bands of a free sheet in VASP, on 12×12 k-points (4 atoms): 232 s on 16 vCPUs (AMD EPYC).", "r²SCAN bands of a free sheet with spin–orbit coupling in VASP, on 24×24 k-points (4 atoms): 278 s on 16 vCPUs (AMD EPYC).", "r²SCAN and HSE06 bands of a free sheet in VASP, on 18×18 k-points (3 atoms): 274 s on 16 vCPUs (AMD EPYC).", "r²SCAN bands of a free sheet with spin–orbit coupling in VASP, on 36×36 k-points (3 atoms): 374 s on 16 vCPUs (Intel Xeon).", "r²SCAN+rVV10 search for the stack's spacing in VASP, on 2×2 k-points (87 atoms): 1,113 s on 60 vCPUs (Intel Xeon).", "r²SCAN+rVV10 relaxation of the stack in VASP, on 2×2 k-points (87 atoms): 1,092 s on 60 vCPUs (Intel Xeon).", "r²SCAN+rVV10 energy and dipole of the stack in VASP, on 2×2 k-points (87 atoms): 1,544 s on 60 vCPUs (AMD EPYC).", "r²SCAN+rVV10 energy and dipole of the stack's lower sheet in VASP, on 2×2 k-points (48 atoms): 422 s on 60 vCPUs (Intel Xeon).", "r²SCAN+rVV10 energy and dipole of the stack's upper sheet in VASP, on 2×2 k-points (39 atoms): 345 s on 60 vCPUs (AMD EPYC)."]}